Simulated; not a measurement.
{"formula": "UIrSi", "space_group": "Pnma", "property": "Bader charges", "method": {"name": "r²SCAN, with Bader's analysis of the density", "program": "our DFT code", "known_error": "In our tests on over 100 crystals, our DFT code's and VASP's mean charges of an element differed by 0.01 e in the median, and by about 0.3 e at most, in perchlorates, where our DFT code's match a calculation with all the electrons."}, "notes": ["A Bader charge is not an oxidation state: in a salt it's usually smaller, and in an alloy it also counts how the atoms share the space.", "Our own script averages the atoms' charges, and gives any maximum of the density on a bond between two like atoms of a non-metal or metalloid to those atoms.", "Electrons between the atoms, as in an electride, count as an atom's unless the density has a maximum there.", "The values leave out spin–orbit coupling.", "The remaining notes are on the crystal's structure and ground state.", "A partly filled 5f shell has several states in r²SCAN, and a calculation can end in one that is up to 0.1 eV per atom above the lowest, with another gap and another ranking of the magnetic orders. In our tests, r²SCAN's volumes for metals with moments on uranium ran from 4% too small to 7% too large.", "DFT can miss strong correlation in the 5f bands of uranium, so the real states at the Fermi level may be quite different.", "r²SCAN can give a metal moments that are too large, or that the real one lacks, and can choose the wrong order."], "caution": "The crystal's structure or ground state is in some doubt; see the notes after the results.", "values": {"mean_charges_e": {"U": 1.58, "Ir": -1.62, "Si": 0.05}, "mean_basin_volumes_Å3": {"U": 18.9, "Ir": 21.9, "Si": 14.2}}, "structure": {"cell": {"a": 6.976, "b": 4.261, "c": 7.402}, "sites": [["U", "4c", 0.0114, 0.25, 0.2056], ["Ir", "4c", 0.2837, 0.25, 0.911], ["Si", "4c", 0.1797, 0.25, 0.5844]], "relaxed_in": "r²SCAN", "starting_structure": "a calculated one from the Materials Project"}, "ground_state": {"method": "r²SCAN", "program": "our DFT code", "energy_above_hull_meV_per_atom": 8, "magnetic_order": "antiferromagnetic"}, "notes_on_the_results": {"notes": ["The remaining notes are on the crystal's structure and ground state.", "The crystal lies 8 meV per atom above another structure of this formula, one from our own calculations in space group Imm2.", "The ground state's moments on uranium are the spins alone, without the orbital moments that spin–orbit coupling brings. The real moments on uranium, and their order, may be quite different, and in many such metals they vanish."]}, "run_times": {"this_property": ["Our DFT code, r²SCAN single point with Bader charges (24 atoms, 192 k-points, spin-polarised): 2.5 min on 16 vCPUs (AMD EPYC)."]}}